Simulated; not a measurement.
{"formula": "NdMg2Cu9", "space_group": "P6_3/mmc", "property": "plasma frequency and Fermi velocity", "method": {"name": "r²SCAN", "program": "Our DFT code and BoltzTraP2 26.3.1", "known_error": "In our tests on 28 metals, its plasma frequencies missed the measured ones by 13% in the median and were mostly too high, most of all in the magnets Fe and FeSn, at 1.7 and 2.6 times the measured."}, "notes": ["BoltzTraP2 interpolated the bands from 5772 irreducible k-points. The sums over the Fermi surface are at 300 K, without spin–orbit coupling. The plasma frequency is Drude's, unscreened. All electrons are taken to have one mean free path λ, which isn't calculated. Correlations that make electrons heavier are left out.", "The remaining notes are on the crystal's structure and ground state.", "Nd is calculated as trivalent, with its 4f electrons held in the core, so their moment and levels are left out. Its PAW file is pslibrary's, regenerated with an added f projector that was set by agreement with VASP."], "structure": {"cell": {"a": 5.007, "c": 16.052}, "sites": [["Nd", "2c", "1/3", "2/3", 0.25], ["Mg", "4f", "1/3", "2/3", 0.0311], ["Cu", "2a", 0, 0, 0], ["Cu", "2b", 0, 0, 0.25], ["Cu", "2d", "1/3", "2/3", 0.75], ["Cu", "12k", 0.1678, 0.3356, 0.6226]], "relaxed_in": "r²SCAN", "starting_structure": "a calculated one from the Materials Project"}, "values": {"plasma_frequency_eV": 3.87, "rms_fermi_velocity_1e5_m_per_s": 4.49, "resistivity_times_mean_free_path_1e-16_ohm_m2": 16.1, "lowest_plasma_frequency_eV": 3.3, "highest_plasma_frequency_eV": 4.83, "resistivity_times_mean_free_path_along_best_axis_1e-16_ohm_m2": 10.7, "resistivity_times_mean_free_path_along_worst_axis_1e-16_ohm_m2": 21.6}, "ground_state": {"method": "r²SCAN", "program": "our DFT code", "energy_above_hull_meV_per_atom": 0, "magnetic_order_without_4f_moments": "none"}, "notes_on_the_results": {"notes": ["The plasma frequency is 3.30 eV in the ab plane and 4.83 along c, with a root mean square of 3.87. On their own k-mesh, these sums have 0.41 states per eV and atom at the Fermi level.", "The resistivity times λ is 21.6 × 10⁻¹⁶ Ω m² in the ab plane and 10.7 along c, with a harmonic mean of 16.1."]}, "run_times": {"this_property": ["Our DFT code, r²SCAN single point with band energies, 34 runs (24 atoms, 192 k-points): from 12 s (bands at 24 k-points) to 4.4 min (bands at 385 k-points) on 16 vCPUs, summing to 50 min.", "BoltzTraP2, band interpolation and Boltzmann transport, 6 runs (24 atoms): from 3 s (11 bands, 24 irreducible k-points) to 44 s (12 bands, 2,187 irreducible k-points) on 4 vCPUs (AMD EPYC), summing to 73 s.", "BoltzTraP2, band interpolation and Boltzmann transport (24 atoms, 12 bands, 5,772 irreducible k-points): 3.7 min on 32 vCPUs (AMD EPYC).", "Together these used 16 vCPU-hours."]}}